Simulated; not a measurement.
{"film": "amorphous In–Zn oxide (In:Zn = 1:5)", "defect": "one added H", "method": "Plane-wave PAW DFT in VASP 6.6.1, with the potentials In_d, Ga_d_GW, Zn, O and H, at 450 eV, in a periodic amorphous cell of about 72 metal atoms, made self-consistent at the one k-point (¼, ¼, ¼). Each run begins with a rough one in PBEsol, which in a charged cell gives a BRMIX warning, as it starts from neutral atoms. Every run is a single point at a structure that r²SCAN relaxed in our DFT code, in a cell that a learned potential had quenched. A defect's structure is a minimum from a search about one site. It needn't be the lowest there, nor its charge the stable one. The cell has one defect for about 100 O, and a uniform background cancels any charge. Its O are matched to the perfect film's by the least movement, which also names any vacant site, and a distance from the defect is from the nearest of that site and its H. r²SCAN and LAK are meta-GGAs, and HSE06 is a screened hybrid. A shift is a core electron's binding energy, as XPS sees it, less its element's mean in the perfect cell. An initial-state shift has no hole, and is that of the depth of r²SCAN's 1s level, for the metals too. A shift with the hole comes from the cost in total energy of taking an electron from one atom's O 1s, In 3d, Ga 2p or Zn 2p shell and out of the cell, while the valence electrons relax, without spin, and the atoms and the other core electrons are held. That cost less the 1s level's depth is set against its mean over eight O, or two atoms of that metal, drawn at random from the perfect cell, and the difference is added to the initial-state shift. A defect's cell is aligned with the perfect one on the levels of the half of the atoms that lie furthest from the defect. The atoms described are any hydroxyl's O, the nearest metal to any H on metal and, where electrons are trapped, the nearby metal or pair of metals whose spheres gain most s electrons in r²SCAN. Beside an H, those must also match the metals that hold the electrons in our DFT code. If that leaves no O or no metal, the most changed one is added, which is that within 4 Å whose 1s level the defect moves most, up or down. In, Ga and Zn count as bonded to O within 2.65, 2.35 and 2.5 Å, and to H within 2.45, 2.2 and 2.25, and H to O within 1.3.", "film's_making": "The film is modelled by 6 cubic, periodic and stoichiometric cells of 150 atoms, with no surface and no hydrogen of their own. A learned potential cooled each from a melt, at 30 K/ps from 1,900 to 700 K, at no pressure. Most compositions were cooled more slowly, but those like this one then tend to crystallise. 2 more of this film's cells were dropped for beginning to crystallise. r²SCAN relaxed the cells to zero pressure, though a cube keeps a shear stress of about 1 GPa, and aged them: it put a vacancy (neutral, and +2) or a proton at each O, or a hydride beside each metal atom, relaxed, undid that and relaxed again, and kept any form that was over 0.04 eV lower with no O–O or metal–metal bond. A wider search can still find lower ones. A sputtered or ALD film isn't made so, and its structure may differ.", "known_errors": "An initial-state shift can have the wrong sign beside a defect: in our first 450 or so defects, r²SCAN's hole added 0.4 to 1.0 eV at a hydroxyl, and took 0.3 to 1.0 eV from a metal with trapped electrons, 0.2 ± 0.1 from a hydride's metal and 0.1 ± 0.2 from an O beside a vacancy. Beside a charged defect that was alone, with no free carriers, the shifts would be roughly 0.2 eV higher for each positive charge and lower for each negative one, which can be 100% of them, and that isn't added. The few drawn atoms leave the zero of the shifts with a hole unsure by about 0.04 eV, or 8% of a shift of 0.5 eV. In five defects' cells, a cutoff of 600 eV or four k-points moved r²SCAN's shifts by at most 0.01 eV, or 2% of their mean size. Between gases, such shifts were within about 5% of those of PySCF with all electrons, though each metal had only two or three gases. No larger cell was tried, and no second code has repeated a film.", "lab_check": "Against hydroxyls' measured O 1s shifts in eight crystalline hydroxides and oxyhydroxides, r²SCAN's were 14% (0.16 eV) off on average, mostly too small, which passes our bar of 25%. LAK's and HSE06's were 12% off. In amorphous InGaZnO₄, ZnGa₂O₄ and ZnAl₂O₄, seven separations of O 1s from a metal's line, less the same in that metal's own oxide, were 92% (0.23 eV) off in r²SCAN, which misses that bar, though the sources themselves scatter by 0.1 to 0.3 eV. The shifts of metal–metal bonds in GaSe and InSe had the right sign and were 33% too small, but are too few for a test. No shift at a vacancy or a hydride was checked.", "series": "XPS shifts: added H atoms in amorphous In–Zn oxide (In:Zn = 1:5)", "cell": {"name": "cell 6, site 120", "atoms_with_no_defect": "In12 Zn60 O78", "side_Å": 12.22, "film's_density_g/cm³": 5.92}, "charge": "−1", "hydrogen_is": "H on metal", "atoms_within_4_Å_of_the_defect_or_described_below,_by_their_numbers_in_this_cell,_xyz_in_Å": "H 150: 0.00 0.00 0.00; Zn 48: -1.04 1.10 -0.80; Zn 53: 0.51 -1.66 0.04; Zn 42: 0.40 0.42 1.65; O 80: 0.61 2.00 -1.33; O 120: 1.41 -1.25 1.79; O 87: -1.19 -2.13 1.08; O 108: -1.63 0.02 -2.29; O 122: -1.37 0.68 2.40; O 89: 0.74 -2.16 -1.88; O 77: 0.89 2.34 1.88; O 105: -1.70 2.68 0.07; Zn 67: -2.83 -0.84 1.46; Zn 55: 1.42 3.09 0.06; O 90: 3.17 -1.17 -0.62; Zn 14: -0.28 -1.18 -3.24; O 144: -3.63 0.37 0.05; Zn 17: -3.22 -0.89 -1.60; Zn 58: 1.54 1.63 -2.96; Zn 38: 3.35 -0.96 1.37; In 7: -1.21 2.87 2.13; Zn 18: -1.56 -3.44 -0.29; Zn 40: 3.70 0.74 -0.95; Zn 50: 2.55 -1.55 -2.51", "about_this_form": ["This form came from a search for H on metal, which usually isn't the lowest at this charge: in r²SCAN a hydroxyl beside a metal–metal bond is often lower."], "atoms": [{"line": "O 1s of atom 105", "is": "the most changed O within 4 Å", "neighbours_(and_how_many_O_each_metal_has)": "Zn at 1.92 Å (3 O), Zn at 1.94 Å (4 O), In at 2.13 Å (6 O)", "from_the_defect_Å": 3.17, "in_the_perfect_film": "Zn at 1.98 Å (4 O), Zn at 1.99 Å (5 O), Zn at 2.05 Å (4 O), In at 2.28 Å (6 O)", "moved_from_there_Å": 0.23, "initial-state_shift_in_r²SCAN_eV": -0.61, "of_which_the_change_from_the_perfect_film_eV": -0.66, "shift_with_the_hole_eV": {"r²SCAN": -0.64, "LAK": -0.64, "HSE06": -0.67}}, {"line": "Zn 2p of atom 48", "is": "the nearest metal to an H on metal", "neighbours": "O at 1.92, 1.94 and 1.95 Å; H at 1.71 Å; nearest metal Zn at 2.92 Å", "from_the_defect_Å": 1.71, "in_the_perfect_film": "O at 1.95, 1.98, 2.00 and 2.11 Å; nearest metal Zn at 2.87 Å", "moved_from_there_Å": 0.53, "initial-state_shift_in_r²SCAN_eV": 0.01, "of_which_the_change_from_the_perfect_film_eV": -0.18, "shift_with_the_hole_eV": {"r²SCAN": -0.29, "LAK": -0.33, "HSE06": -0.3}}], "other_atoms_within_4_Å": {"columns": "the atom (and its neighbours), its distance from the defect in Å, its initial-state shift in r²SCAN, and the change in that from the perfect film, in eV", "rows": ["Zn 53 (3 O and 1 H, was 4 O) 1.74 0.77 0.66", "Zn 42 (3 O and 1 H, was 4 O) 1.75 0.49 0.48", "O 80 (Zn4) 2.47 -0.65 -0.65", "O 120 (Zn4) 2.60 0.02 0.05", "O 87 (Zn4) 2.67 -0.02 -0.01", "O 108 (InZn3) 2.81 -0.07 -0.11", "O 122 (InZn3) 2.85 -0.36 -0.05", "O 89 (Zn4) 2.96 0.62 0.18", "O 77 (InZn3) 3.13 0.22 0.01", "Zn 67 (5 O) 3.30 -0.09 0.03", "Zn 55 (4 O, was 3 O) 3.40 -0.07 -0.96", "O 90 (Zn4) 3.43 0.00 -0.07", "Zn 14 (5 O) 3.46 0.00 0.07", "O 144 (Zn4) 3.65 0.12 -0.25", "Zn 17 (4 O, was 3 O) 3.71 0.00 -0.45", "Zn 58 (4 O) 3.71 -0.19 -0.24", "Zn 38 (5 O, was 4 O) 3.75 -0.25 -0.18", "In 7 (6 O) 3.77 -0.15 -0.21", "Zn 18 (4 O) 3.79 -0.01 0.02", "Zn 40 (4 O) 3.89 0.30 -0.06", "Zn 50 (4 O) 3.90 0.27 0.04"]}, "initial-state_shifts_in_r²SCAN_of_the_cell's_78_O": {"mean_change_from_the_perfect_film_of_the_10_within_4_Å_eV": -0.16, "greatest_eV": {"here": 0.62, "at_the_same_sites_in_the_perfect_film": 0.56}, "number_over_+0.8_eV": {"here": 0, "at_the_same_sites_in_the_perfect_film": 0}}, "rough_addition_to_the_shifts_beside_the_defect_if_it_were_alone,_with_no_background_or_free_carriers,_as_a_point_charge_in_the_film's_calculated_static_permittivity_eV": -0.23, "mean_seconds_for_one_hole_on_16_vCPUs,_with_the_last_two_starting_from_r²SCAN's_orbitals": {"the start in PBEsol": 164, "r²SCAN": 276, "LAK": 459, "HSE06": 1992}, "run_times": ["r²SCAN ground state, with core levels and field gradients, in VASP, 2 runs (150 to 151 atoms): 516 to 555 s each on 16 vCPUs (AMD EPYC).", "single points with a core hole in r²SCAN, then LAK, then HSE06, in VASP, 2 runs (151 atoms): 2,876 to 2,909 s each on 16 vCPUs (AMD EPYC, Intel Xeon).", "LAK ground state, with core levels and field gradients, in VASP (151 atoms): 709 s on 16 vCPUs (AMD EPYC).", "HSE06 ground state, with core levels and field gradients, in VASP (151 atoms): 2,144 s on 16 vCPUs (AMD EPYC)."]}